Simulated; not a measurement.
{"formula": "Mg3HgO4", "space_group": "Cmmm", "property": "point defect", "of": {"defect": "Hg on Mg's site", "site": ["Mg", "4f", 0.25, 0.25, 0.5]}, "method": {"name": "r²SCAN supercell at one k-point, searched from several starting structures in PBEsol, relaxed in VASP, given its energies by single points in our DFT code, corrected for its size, and set against HSE06's band edges", "program": "VASP 6.6.1 for the supercells' structures, with our DFT code for their energies, our DFT code for the band edges and the permittivity, and pydefect 0.10.1 for the correction", "known_error": "This sort of defect wasn't checked systematically, but donors' levels deeper than 0.1 eV were 0.4 eV from measured ones on average, and anion vacancies' 0.6 eV; formation energies were 0.5 eV off for Schottky and Frenkel pairs, nearly all in halides, and a like calculation of neutral oxygen vacancies was 0.8 eV off. All those tests but the oxygen vacancies' had VASP's energies for the supercells, and not our DFT code's. The cells weren't relaxed again in our DFT code, which would usually change the energies only slightly."}, "notes": ["An electron that might trap itself beside it wasn't sought. Only the nearest neighbours are listed, so longer bonds may be left out.", "The remaining notes are on the crystal's structure and ground state.", "The gap in r²SCAN is typically 20 to 30% too narrow, by our tests."], "caution": "Some of these results are doubtful; see the notes after them.", "values": {"host_band_gap_eV": 2.15, "stable_charges": [0], "transition_levels": [], "formation_energy_with_fermi_level_at_valence_band_top_eV": {"0": 0.21, "-1": 2.69, "-2": 5.18}, "formation_energy_with_fermi_level_in_mid_gap_eV": 0.21, "growth_for_these_energies": {"chemical_potentials_from_elements_at_0_K_eV": {"Hg": 0.0, "Mg": -5.13}, "in_equilibrium_with": ["the phases into which the crystal would decompose, in its place", "elemental Hg", "solid MgO from the Materials Project", "solid MgHgO₂ (structure by analogy)"]}}, "structure": {"cell": {"a": 6.297, "b": 8.805, "c": 3.1}, "sites": [["Mg", "2a", 0, 0, 0], ["Mg", "4f", 0.25, 0.25, 0.5], ["Hg", "2b", 0.5, 0, 0], ["O", "4h", 0.2184, 0, 0.5], ["O", "4i", 0, 0.2371, 0]], "relaxed_in": "r²SCAN", "starting_structure": "a guess, made by putting other elements into a known structure and scaling its cell"}, "ground_state": {"method": "r²SCAN", "program": "our DFT code", "energy_above_hull_meV_per_atom": 171, "magnetic_order": "none"}, "notes_on_the_results": {"notes": ["Charges from +2 to −2 were calculated, in a supercell of 96 atoms whose images lie 10.8 Å apart. There, at one mean-value k-point, away from Γ, VASP relaxed 17 defect structures with PBEsol, and then, with r²SCAN, the best at each charge that the defect held. A relaxation stops, often at its first step in the second functional, once it is predicted to gain under 4 meV more in the first or 8 meV in the second, and that gain is counted. One that runs out of steps may have up to 50 meV left. The size correction (after Kumagai and Oba) uses a static permittivity of 18 to 22 by axis. Of two sites it is on the one that is lowest at a charge of 0, by 1.28 eV in PBEsol. Its other charges were started only there, and on another site its levels may differ.", "Aligned by the mean electrostatic potential, HSE06's valence-band top lies 0.74 eV below r²SCAN's, and its conduction-band bottom 0.17 eV above r²SCAN's, whose gap is 1.23 eV with the supercell's settings. These values leave out spin–orbit coupling, which narrows the ground state's gap by 0.05 eV. Unless it is said below, a deep level stays put while those edges move, so its depth changes by that edge's shift.", "The formation energies and levels are from single points in our DFT code with r²SCAN, at the same k-point, on the structures that VASP relaxed: the perfect cell's and the defect's at charges of +2, 0, −1 and −2, and also as the trapped hole distorts it. The elements' energies are our DFT code's too, as the chemical potentials are. The structures, the spins, the orbitals that decide which states count and the relaxation that follows a capture are VASP's. So are r²SCAN's own gap and band edges above, and the energy by which the perfect crystal traps a carrier, which therefore compares only roughly with the energies here.", "No negative state was found to be stable in the gap (though the crossing (0/−1) lies only 0.34 eV inside the conduction band).", "At a charge of 0, it has 6 O at 2.40 Å, where Mg had 6 O at 2.21 Å. At a charge of +1 the defect has the localised hole. 32% of its orbital is on one Hg, with 55% in all on four O nearby. The Hg's 6 bonds to O, of 2.33 to 2.39 Å, change by between −0.15 and +0.03 Å.", "By these energies the crystal can't form from O₂ at 1000 K and 1 bar (−1.10 eV for O), so, of the growths that its competing phases allow, the one that needs the least of that gas is taken, whether or not it is the best. These energies put the crystal 171 meV per atom above its competing phases of other formulas, so it is taken as level with them, which narrows the chemical potentials' range or fixes them.", "The following capture's numbers are only for information, and aren't settled, since the energy of one of its two charges isn't. At a charge of +1 the defect can capture an electron from the conduction-band bottom, which frees 1.87 eV. The atoms then move, by 1.9 amu^½ Å in mass-weighted distance, and give 0.91 eV to phonons, so the emission peaks at 0.96 eV. Of that relaxation, 0.32 eV is the correction for the cell's size, mostly for the ions' polarisation beyond it. The motion and its forces are only those within the cell. By the forces that set off that motion, the phonons' mean energy is 63 meV, and so the Huang–Rhys factor is 14. That makes the band 0.56 eV wide at half its height in the cold, and 0.62 eV at 300 K. The two states' parabolas cross 0.25 eV up, which is the classical barrier to capture without light. Any error in HSE06's gap passes into these energies.", "A hole traps itself beside it by 0.23 eV, and in the perfect crystal by 0.34 eV, both by VASP, so the defect hardly binds it, and the energy and levels at a charge of +1 aren't counted.", "These numbers aren't settled, and are only for information. With the Fermi level at the valence-band top, the formation energy came out at 2.38 eV at a charge of +2 and −0.07 eV at +1. A localised carrier's energy is from an orbital of the distorted cell without it, and moves with its band edge from r²SCAN to HSE06. Counted from the valence-band top, the runs put the level (+1/0) at 0.28 eV.", "No growth is in equilibrium with so unstable a crystal. Its own atoms' chemical potentials are on average 0.17 eV higher than those that are used, and one element's may be many times that, which would shift the formation energies, but not the levels."]}, "run_times": {"this_property": ["Our DFT code, r²SCAN single point, 7 runs: from 4 s (8 atoms, 120 k-points) to 95 s (96 atoms, 1 k-point, spin-polarised, charged cell) on 4 vCPUs, summing to 5.6 min.", "Our DFT code, HSE06 single point with band energies (8 atoms, 225 k-points, bands at 4 k-points): 50 s on 16 vCPUs (AMD EPYC).", "Our DFT code, r²SCAN single point with band energies, 2 runs (8 atoms, 250 k-points): 4 s (bands at 4 k-points) and 8 s (bands at 22 k-points) on 4 vCPUs.", "Our DFT code, r²SCAN DFPT Γ-point phonons, permittivity and Born charges with their ground state (8 atoms, 180 k-points, further k-points of its own for the field's response): 21 s on 16 vCPUs (AMD EPYC).", "pydefect, finite-size charge corrections, 19 runs: 2 to 3 s each on 4 vCPUs (AMD EPYC), summing to 43 s.", "Its runs, timed or not, include those on the perfect crystal, and any on an element, but not those behind its hull of competing phases."]}}